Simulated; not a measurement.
{"series": "Crystals in Pnma with 4 Ga, 4 Pt and 4 X in the primitive cell: Hall coefficients", "what_changes": "the element X, and at times its site or the structure's type", "about": "These values are gathered from the members' own records, and the series may have further members that aren't given here. A pair of members is compared in the methods that have both. The methods disagree on it if two put it in opposite orders, each by more than any stated margin, and it's otherwise too close to tell if one is within that margin. Signs are counted likewise. A percentage is null where the mean size is within the margin. Agreement between methods doesn't show that they're right.", "quantities": [{"quantity": "the mean weak-field Hall coefficient at 295 K, for equal mean free paths, in 1e-10 m³/C", "methods_and_checks": ["Plane-wave PAW DFT, on perfect crystals at zero pressure, some of which may really be disordered, or stable only at another pressure or temperature. The main method is r²SCAN. Every method takes the main one's 0 K lattice. The transport is semiclassical, and the scattering isn't calculated: all states are assumed to have equal paths. The mean is a third of the Hall tensor's trace, and is negative for electrons. Our Hall coefficients missed their lab check, which was fixed beforehand for equal paths. In 15 nonmagnetic compounds at room temperature, two of them silicides and none an aluminide, the main method's differed from the measured ones by a median 59%, with one sign wrong, and 5 of 14 elements' signs were wrong too. For equal times the compounds' differed by 57%, with no sign wrong. With the phonons' own scattering they differed by 39%, with no sign wrong, in the 14 that gave a value. Most of the measurements are of films or were read off figures, and three doubtful ones were left out. Other studies of three of our worst misses, which we looked for only afterwards, differ from those used by up to tenfold and lie nearer to ours, so these figures may overstate our errors up to twofold."], "members": [{"member": "CaPtGa (Pnma)", "note": "In HSE06 the program warned of a possible lower state, with a gap or unpaired spins, though true metals can get that warning too. None was searched for. The mean Hall coefficient's sign depends on the scattering: r²SCAN's for equal paths is the opposite of that for equal times, and so may be wrong. In r²SCAN its bands' parts of the mean Hall coefficient for equal paths nearly cancel, so unequal scattering could change even its sign. In r²SCAN its ρλ differs 2.2-fold between directions, so a polycrystal's Hall coefficient can lie far from this mean.", "r²SCAN": -0.152, "PBEsol": -0.129, "LAK": -0.191, "HSE06": -0.115, "r²SCAN with spin–orbit coupling": -1.33}, {"member": "ScPtGa (Pnma)", "note": "In HSE06 the program warned of a possible lower state, with a gap or unpaired spins, though true metals can get that warning too. None was searched for. For a field along at least one axis, the Hall coefficient's sign depends on the scattering. In r²SCAN its bands' parts of the mean Hall coefficient for equal paths nearly cancel, so unequal scattering could change even its sign. In r²SCAN its ρλ differs 2.4-fold between directions, so a polycrystal's Hall coefficient can lie far from this mean.", "r²SCAN": 0.78, "PBEsol": 0.765, "LAK": 0.807, "HSE06": 0.969, "r²SCAN with spin–orbit coupling": 0.847}, {"member": "LaPtGa (Pnma)", "note": "In HSE06 the program warned of a possible lower state, with a gap or unpaired spins, though true metals can get that warning too. None was searched for. The mean Hall coefficient's sign depends on the scattering: r²SCAN's for equal paths is the opposite of that for equal times, and so may be wrong. In r²SCAN its bands' parts of the mean Hall coefficient for equal paths nearly cancel, so unequal scattering could change even its sign.", "r²SCAN": -1.69, "PBEsol": -0.794, "LAK": -2.04, "HSE06": -1.58, "r²SCAN with spin–orbit coupling": -1.12}, {"member": "LuPtGa (Pnma)", "note": "In HSE06 the program warned of a possible lower state, with a gap or unpaired spins, though true metals can get that warning too. None was searched for. For a field along at least one axis, the Hall coefficient's sign depends on the scattering. In r²SCAN its bands' parts of the mean Hall coefficient for equal paths nearly cancel, so unequal scattering could change even its sign. In r²SCAN its ρλ differs 2.1-fold between directions, so a polycrystal's Hall coefficient can lie far from this mean.", "r²SCAN": 0.613, "PBEsol": 0.384, "LAK": 0.755, "HSE06": 0.837, "r²SCAN with spin–orbit coupling": 0.462}], "agreement": {"margin": 0.05, "all methods": {"on_each_member's_sign": {"agree": 4, "disagree": 0}, "on_each_pair's_order": {"agree": 5, "disagree": 1}}, "PBEsol against r²SCAN": {"on_each_member's_sign": {"agree": 4, "disagree": 0}, "on_each_pair's_order": {"agree": 6, "disagree": 0}, "mean_difference": 0.169, "mean_absolute_difference_as_percent_of_the_mean_size": 36.0, "mean_absolute_difference_in_changes_between_members_as_percent_of_their_mean_size": 41.7}, "LAK against r²SCAN": {"on_each_member's_sign": {"agree": 4, "disagree": 0}, "on_each_pair's_order": {"agree": 6, "disagree": 0}, "mean_difference": -0.055, "mean_absolute_difference_as_percent_of_the_mean_size": 17.2, "mean_absolute_difference_in_changes_between_members_as_percent_of_their_mean_size": 18.9}, "HSE06 against r²SCAN": {"on_each_member's_sign": {"agree": 4, "disagree": 0}, "on_each_pair's_order": {"agree": 6, "disagree": 0}, "mean_difference": 0.14, "mean_absolute_difference_as_percent_of_the_mean_size": 17.3, "mean_absolute_difference_in_changes_between_members_as_percent_of_their_mean_size": 7.8}, "r²SCAN with spin–orbit coupling against r²SCAN": {"on_each_member's_sign": {"agree": 4, "disagree": 0}, "on_each_pair's_order": {"agree": 5, "disagree": 1}, "mean_difference": -0.173, "mean_absolute_difference_as_percent_of_the_mean_size": 60.8, "mean_absolute_difference_in_changes_between_members_as_percent_of_their_mean_size": 66.8}}}, {"quantity": "the mean weak-field Hall coefficient at 295 K, for equal relaxation times, in 1e-10 m³/C", "methods_and_checks": ["Plane-wave PAW DFT, on perfect crystals at zero pressure, some of which may really be disordered, or stable only at another pressure or temperature. The main method is r²SCAN. Every method takes the main one's 0 K lattice. The transport is semiclassical, and the scattering isn't calculated: all states are assumed to have equal times. The mean is a third of the Hall tensor's trace, and is negative for electrons. Our Hall coefficients missed their lab check, which was fixed beforehand for equal paths. In 15 nonmagnetic compounds at room temperature, two of them silicides and none an aluminide, the main method's differed from the measured ones by a median 59%, with one sign wrong, and 5 of 14 elements' signs were wrong too. For equal times the compounds' differed by 57%, with no sign wrong. With the phonons' own scattering they differed by 39%, with no sign wrong, in the 14 that gave a value. Most of the measurements are of films or were read off figures, and three doubtful ones were left out. Other studies of three of our worst misses, which we looked for only afterwards, differ from those used by up to tenfold and lie nearer to ours, so these figures may overstate our errors up to twofold."], "members": [{"member": "CaPtGa (Pnma)", "note": "In HSE06 the program warned of a possible lower state, with a gap or unpaired spins, though true metals can get that warning too. None was searched for. The mean Hall coefficient's sign depends on the scattering: r²SCAN's for equal paths is the opposite of that for equal times, and so may be wrong. In r²SCAN its bands' parts of the mean Hall coefficient for equal paths nearly cancel, so unequal scattering could change even its sign. In r²SCAN its ρλ differs 2.2-fold between directions, so a polycrystal's Hall coefficient can lie far from this mean.", "r²SCAN": 0.725, "PBEsol": 0.813, "LAK": 0.856, "HSE06": 0.789, "r²SCAN with spin–orbit coupling": -0.228}, {"member": "ScPtGa (Pnma)", "note": "In HSE06 the program warned of a possible lower state, with a gap or unpaired spins, though true metals can get that warning too. None was searched for. For a field along at least one axis, the Hall coefficient's sign depends on the scattering. In r²SCAN its bands' parts of the mean Hall coefficient for equal paths nearly cancel, so unequal scattering could change even its sign. In r²SCAN its ρλ differs 2.4-fold between directions, so a polycrystal's Hall coefficient can lie far from this mean.", "r²SCAN": 2.8, "PBEsol": 2.56, "LAK": 2.98, "HSE06": 3.12, "r²SCAN with spin–orbit coupling": 3.23}, {"member": "LaPtGa (Pnma)", "note": "In HSE06 the program warned of a possible lower state, with a gap or unpaired spins, though true metals can get that warning too. None was searched for. The mean Hall coefficient's sign depends on the scattering: r²SCAN's for equal paths is the opposite of that for equal times, and so may be wrong. In r²SCAN its bands' parts of the mean Hall coefficient for equal paths nearly cancel, so unequal scattering could change even its sign.", "r²SCAN": 1.55, "PBEsol": 1.59, "LAK": 1.84, "HSE06": 1.31, "r²SCAN with spin–orbit coupling": 3.36}, {"member": "LuPtGa (Pnma)", "note": "In HSE06 the program warned of a possible lower state, with a gap or unpaired spins, though true metals can get that warning too. None was searched for. For a field along at least one axis, the Hall coefficient's sign depends on the scattering. In r²SCAN its bands' parts of the mean Hall coefficient for equal paths nearly cancel, so unequal scattering could change even its sign. In r²SCAN its ρλ differs 2.1-fold between directions, so a polycrystal's Hall coefficient can lie far from this mean.", "r²SCAN": 2.46, "PBEsol": 2.34, "LAK": 2.58, "HSE06": 2.87, "r²SCAN with spin–orbit coupling": 2.66}], "agreement": {"margin": 0.05, "all methods": {"on_each_member's_sign": {"agree": 3, "disagree": 1}, "on_each_pair's_order": {"agree": 4, "disagree": 2}}, "PBEsol against r²SCAN": {"on_each_member's_sign": {"agree": 4, "disagree": 0}, "on_each_pair's_order": {"agree": 6, "disagree": 0}, "mean_difference": -0.058, "mean_absolute_difference_as_percent_of_the_mean_size": 6.5, "mean_absolute_difference_in_changes_between_members_as_percent_of_their_mean_size": 16.0}, "LAK against r²SCAN": {"on_each_member's_sign": {"agree": 4, "disagree": 0}, "on_each_pair's_order": {"agree": 6, "disagree": 0}, "mean_difference": 0.18, "mean_absolute_difference_as_percent_of_the_mean_size": 9.6, "mean_absolute_difference_in_changes_between_members_as_percent_of_their_mean_size": 7.8}, "HSE06 against r²SCAN": {"on_each_member's_sign": {"agree": 4, "disagree": 0}, "on_each_pair's_order": {"agree": 6, "disagree": 0}, "mean_difference": 0.139, "mean_absolute_difference_as_percent_of_the_mean_size": 13.7, "mean_absolute_difference_in_changes_between_members_as_percent_of_their_mean_size": 30.9}, "r²SCAN with spin–orbit coupling against r²SCAN": {"on_each_member's_sign": {"agree": 3, "disagree": 1}, "on_each_pair's_order": {"agree": 4, "disagree": 2}, "mean_difference": 0.372, "mean_absolute_difference_as_percent_of_the_mean_size": 45.0, "mean_absolute_difference_in_changes_between_members_as_percent_of_their_mean_size": 119.4}}}, {"quantity": "the transverse magnetoresistance at 295 K, in 10 T and for a path of 10 nm, in %", "methods_and_checks": ["Plane-wave PAW DFT, on perfect crystals at zero pressure, some of which may really be disordered, or stable only at another pressure or temperature. The main method is r²SCAN. Every method takes the main one's 0 K lattice. The transport is semiclassical, and the scattering isn't calculated: all states are assumed to have equal paths. It's a mean over three axes at right angles, and has no lab check."], "members": [{"member": "CaPtGa (Pnma)", "note": "In HSE06 the program warned of a possible lower state, with a gap or unpaired spins, though true metals can get that warning too. None was searched for.", "r²SCAN": 4.0, "PBEsol": 4.0, "LAK": 4.0, "HSE06": 4.2, "r²SCAN with spin–orbit coupling": 3.3}, {"member": "ScPtGa (Pnma)", "note": "In HSE06 the program warned of a possible lower state, with a gap or unpaired spins, though true metals can get that warning too. None was searched for.", "r²SCAN": 2.2, "PBEsol": 2.2, "LAK": 2.3, "HSE06": 2.4, "r²SCAN with spin–orbit coupling": 2.3}, {"member": "LaPtGa (Pnma)", "note": "In HSE06 the program warned of a possible lower state, with a gap or unpaired spins, though true metals can get that warning too. None was searched for.", "r²SCAN": 3.2, "PBEsol": 3.3, "LAK": 3.1, "HSE06": 3.1, "r²SCAN with spin–orbit coupling": 3.7}, {"member": "LuPtGa (Pnma)", "note": "In HSE06 the program warned of a possible lower state, with a gap or unpaired spins, though true metals can get that warning too. None was searched for.", "r²SCAN": 2.4, "PBEsol": 2.4, "LAK": 2.4, "HSE06": 2.4, "r²SCAN with spin–orbit coupling": 2.3}], "agreement": {"margin": 0.01, "all methods": {"on_each_member's_sign": {"agree": 4, "disagree": 0}, "on_each_pair's_order": {"agree": 4, "disagree": 1, "too_close_to_tell": 1}}, "PBEsol against r²SCAN": {"on_each_member's_sign": {"agree": 4, "disagree": 0}, "on_each_pair's_order": {"agree": 6, "disagree": 0}, "mean_difference": 0.025, "mean_absolute_difference_as_percent_of_the_mean_size": 0.8, "mean_absolute_difference_in_changes_between_members_as_percent_of_their_mean_size": 4.8}, "LAK against r²SCAN": {"on_each_member's_sign": {"agree": 4, "disagree": 0}, "on_each_pair's_order": {"agree": 6, "disagree": 0}, "mean_difference": 0.0, "mean_absolute_difference_as_percent_of_the_mean_size": 1.7, "mean_absolute_difference_in_changes_between_members_as_percent_of_their_mean_size": 9.7}, "HSE06 against r²SCAN": {"on_each_member's_sign": {"agree": 4, "disagree": 0}, "on_each_pair's_order": {"agree": 5, "disagree": 0, "too_close_to_tell": 1}, "mean_difference": 0.075, "mean_absolute_difference_as_percent_of_the_mean_size": 4.2, "mean_absolute_difference_in_changes_between_members_as_percent_of_their_mean_size": 17.7}, "r²SCAN with spin–orbit coupling against r²SCAN": {"on_each_member's_sign": {"agree": 4, "disagree": 0}, "on_each_pair's_order": {"agree": 4, "disagree": 1, "too_close_to_tell": 1}, "mean_difference": -0.05, "mean_absolute_difference_as_percent_of_the_mean_size": 11.9, "mean_absolute_difference_in_changes_between_members_as_percent_of_their_mean_size": 61.3}}}]}